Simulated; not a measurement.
{"formula": "CeS2Br2", "space_group": "C2/m", "property": "band gap", "method": {"name": "HSE06, without phonons or spin–orbit coupling, but for the values that name the coupling", "program": "dft", "known_error": "In our three tests on gaps that end in an empty f level, HSE06 without spin–orbit coupling lay 0 to 1.1 eV above the measured optical gap."}, "notes": ["HSE06's band edges were sought on its k-mesh, at points where the ground state's bands lie at or near their edges, and where its own levels pointed to a narrower gap. So a place that symmetry doesn't fix is usually taken from those bands, and is only rough.", "Coordinates of k are in the reciprocal axes of the conventional cell.", "The remaining notes are on the crystal's structure and ground state.", "r²SCAN leaves the 4f electron of trivalent Ce at the Fermi level, which can make an insulator a metal. A partly filled 4f shell has several states in r²SCAN, and a calculation can end in one that is up to 0.1 eV per atom above the lowest."], "caution": "The crystal's structure or ground state is in some doubt; see the notes after the results.", "structure": {"cell": {"a": 7.107, "b": 12.938, "c": 7.022, "beta": 112.02}, "sites": [["Ce", "4g", 0, 0.1474, 0], ["S", "4i", 0.1348, 0, 0.313], ["S", "4i", 0.3085, 0, 0.1382], ["Br", "8j", 0.2647, 0.3033, 0.2532]], "relaxed_in": "r²SCAN+rVV10", "starting_structure": "a calculated one from the Alexandria database"}, "values": {"band_gap_eV": 1.7, "gap_type": "indirect, but nearly direct", "valence_top_at": "zone-boundary point k = (0.5, 0.5, −0.5)", "conduction_bottom_at": "near k = (0.2, 1, −0.5)", "least_direct_gap_eV": 1.73, "least_direct_gap_at": "zone-boundary point k = (0.5, 0.5, −0.5)", "band_gap_with_spin_orbit_eV": 1.62}, "ground_state": {"method": "r²SCAN+rVV10", "program": "dft", "energy_above_hull_meV_per_atom": 51, "band_gap_eV": 0.75, "magnetic_order": "none"}, "notes_on_the_results": {"notes": ["The gap with spin–orbit coupling is HSE06's, less the 0.08 eV that the coupling takes from the gap in r²SCAN on this structure.", "The remaining notes are on the crystal's structure and ground state.", "The crystal's relaxation moved far from the starting structure.", "Its Ce comes out tetravalent, with no moment, which is doubtful in a compound without N, O, F or Cl: in our tests Ce was trivalent in all 30 such compounds that had a gap and a measured structure, though most of their formulas ask for that. So the real crystal, if it exists, may have moments on Ce, and then a narrower gap or none, whatever the method's usual error."]}, "run_times": {"this_property": ["HSE06 single point with band energies (10 atoms, 60 k-points, bands at 5 k-points): 2.5 min on 16 vCPUs (Intel Xeon).", "r²SCAN single point, 2 runs (10 atoms): 6 s (36 k-points) and 10 s (135 k-points) on 4 vCPUs (AMD EPYC).", "r²SCAN single point with band energies (10 atoms, 80 k-points, bands at 131 k-points): 9 s on 16 vCPUs (AMD EPYC).", "r²SCAN single point with band energies (10 atoms, 80 k-points, bands at 33 k-points): 19 s on 4 vCPUs (Intel Xeon).", "r²SCAN+SOC single point with band energies (10 atoms, 60 k-points, with a search for the band edges over many further k-points): 11 s on 16 vCPUs (AMD EPYC).", "Together these used 48 vCPU-minutes.", "Of these, the runs added for a study of the band edges with spin–orbit coupling (methods run: r²SCAN, r²SCAN+SOC) used 7.7 vCPU-minutes.", "A calculation may also rest on runs that weren't added for it."]}}